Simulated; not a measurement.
{"formula": "Ba2PdGa10", "space_group": "I4/mmm", "property": "surface energy and work function", "of": {"face": "(1 0 1)", "termination": "Ga, with Ga at 0.23 Å, Ga at 0.66 Å, Ga at 0.89 Å and Ba at 1.35 Å beneath it as cut"}, "method": {"name": "r²SCAN on a slab", "program": "dft", "known_error": "In our r²SCAN tests, work functions were 0.2 eV too low on average and up to 0.7 (37 faces of 16 crystals), and five elements' mean surface energies within 21% of measurement; compounds' are untested."}, "notes": ["The surface stress is rough: in our test on one face of a metal, it went from 0.8 to 1.9 N/m with the mesh and the thickness.", "The cut breaks 19.5 Ba–Ga (3.41 to 3.57 Å), 17.9 Ga–Ga (2.65 to 3.18 Å) and 3.2 Pd–Ga (2.61 Å) bonds per nm², for the two new faces together.", "The slab is bare and stoichiometric. A learned potential (PET-OMat) chose its cut and starting positions, from which r²SCAN relaxed it. A reconstruction may have been missed, and no other thickness was tried."], "values": {"surface_energy_J_per_m2": 0.85, "work_function_eV": 3.84, "tensile_surface_stress_averaged_over_directions_N_per_m": 1.5, "outer_atoms_move_out_from_slab_middle_A": {"Ga": -0.15}}, "structure": {"cell": {"a": 4.496, "c": 27.009}, "sites": [["Ba", "4e", 0, 0, 0.1474], ["Pd", "2a", 0, 0, 0], ["Ga", "4d", 0, 0.5, 0.25], ["Ga", "4e", 0, 0, 0.3024], ["Ga", "4e", 0, 0, 0.3987], ["Ga", "8g", 0, 0.5, 0.0491]], "relaxed_in": "r²SCAN", "starting_structure": "a guess, made by putting other elements into another crystal's structure, and relaxing or resizing it with learned potentials", "slab": {"atoms": 39, "thickness_A": 13.3, "surface_cell": {"a": 4.5, "b": 13.87, "gamma": 99.3}}}, "ground_state": {"method": "r²SCAN", "program": "dft", "energy_above_hull_meV_per_atom": 2, "magnetic_order": "none"}, "notes_on_the_results": {"notes": ["Another cut of this face gives 0.82 J/m², as the mean of its two sides.", "Another cut of this face gives 0.83 J/m², as the mean of its two sides."]}, "run_times": {"this_property": ["The learned potential PET-OMat, first guess at the structure, which DFT may not use (13 atoms): 10 s on 4 vCPUs (AMD EPYC).", "The learned potential PET-OMat, screening and relaxations of candidate slabs, 4 runs: from 33 s (at most 112 atoms, 1 face) to 4.2 min (at most 112 atoms, 13 faces) on 16 vCPUs, summing to 8.6 min.", "r²SCAN relaxation in a fixed cell, 6 runs (cell with vacuum): from 23 s (13 atoms, 81 k-points, 4 steps) to 2.8 min (78 atoms, 15 k-points, 5 steps) on 16 vCPUs, summing to 8.0 min.", "r²SCAN single point, 10 runs: from 39 s (26 atoms, 81 k-points, cell with vacuum) to 3.0 min (78 atoms, 28 k-points, cell with vacuum) on 16 vCPUs, summing to 16 min.", "r²SCAN single point (13 atoms, 169 k-points, cell with vacuum): 31 s on 4 vCPUs (AMD EPYC).", "Together these used 8.6 vCPU-hours.", "These runs were for 6 cuts of its faces together."]}}